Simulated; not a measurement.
{"formula": "CrAt3", "space_group": "R-3", "property": "refractive index and optical absorption", "method": {"name": "r²SCAN+rVV10 by independent particles, moved to HSE06's gap, without excitons, local fields, phonons or spin–orbit coupling", "program": "dft", "known_error": "In our test on PbTe, whose gap spin–orbit coupling nearly closes, this method falsely made it a solar cell of 28% efficiency."}, "notes": ["Spin–orbit coupling, which is left out, may change the gap and this spectrum.", "The onsets share the error of HSE06's gap. In our tests on 44 magnetic insulators of 3d metals, HSE06 missed the measured gap, mostly an edge of absorption, by 0.7 eV on average, and was usually too wide.", "Coordinates of k are in the reciprocal axes of the conventional cell.", "The remaining notes are on the crystal's structure and ground state.", "Nearly all the compounds of At from which the hull is built are copies of like elements' compounds, so a missing competing phase is likelier than usual.", "Spin–orbit coupling, left out unless a result names it, is strong in At. In our r²SCAN tests it raised four astatides' formation energies by 0.2 eV per At atom, lowered KAtF₄'s by as much, and narrowed the astatides' gaps by up to 0.9 eV.", "Without a U, the gap in r²SCAN+rVV10 of a compound with moments on an open d shell can be several times too narrow.", "With spin–orbit coupling a gap in r²SCAN+rVV10 is usually too narrow, so it needn't be nearer the real one than the gap without.", "r²SCAN+rVV10 can choose the wrong magnetic order, or give one to a crystal that really has none."], "caution": "Some of these results are doubtful; see the notes after them.", "values": {"refractive_index_at_long_wavelengths": 2.87, "electronic_permittivity": 8.26, "refractive_index_at_589_nm": 3.04, "refractive_index_at_589_nm_by_polarisation": {"across c": 3.15, "along c": 2.84}, "birefringence_at_long_wavelengths": 0.102, "birefringence_at_589_nm": 0.31, "abbe_number": null, "onset_of_direct_absorption_at_1_per_μm_eV": 1.48, "onset_above_band_gap_eV": 0.24, "onset_of_direct_absorption_at_10_per_μm_eV": 1.69, "direct_absorption_at_589_nm_per_μm": 35, "efficiency_of_an_ideal_solar_cell_0.5_μm_thick_by_direct_absorption_percent": 25.8}, "structure": {"cell": {"a": 7.114, "c": 20.324}, "sites": [["Cr", "6c", 0, 0, 0.1661], ["At", "18f", 0.0018, 0.3504, 0.4198]], "relaxed_in": "r²SCAN+rVV10", "starting_structure": "a guess, made by putting other elements into another crystal's structure, with its cell estimated from like compounds, by learned potentials and a fit to DFT's volumes"}, "ground_state": {"method": "r²SCAN+rVV10", "program": "dft", "energy_above_hull_meV_per_atom": 0, "magnetic_order": "ferromagnetic"}, "notes_on_the_results": {"notes": ["Spin–orbit coupling takes much of r²SCAN+rVV10's gap, so this spectrum, which lacks it, may be far from the real one.", "Every transition is moved up by 0.39 eV, which makes the least direct gap 1.43 eV, as in HSE06. The band gap in HSE06 is 1.24 eV, and without phonons nothing is absorbed between the two.", "The transition across r²SCAN+rVV10's least direct gap, at a point near k = (0.03, 0.09, 1.14), is forbidden or nearly so: its Kane energy 2|p|²/m is under 0.01 eV. The first transition at that point whose mean Kane energy is 1 eV or more lies 1.78 eV higher.", "The polarisations' onsets lie close together: their spread, from where one reaches 1 per μm to where all do, is 0.06 eV.", "Up to 8 eV, the mean ε₂, smoothed by 0.1 eV, has peaks of 9.2 at 2.0 eV, 6.4 at 3.2 eV and 6.8 at 3.9 eV.", "Light of 589 nm lies above the direct gap, so the index there is the real part of a complex one, which we haven't tested and which can change fast with the wavelength. The mean index doesn't rise from 656 nm to 486, where it is 3.60 and 2.56, so it has no Abbe number.", "Sunlight (AM1.5G) offers 38.3 mA/cm² above the band gap of 1.24 eV, of which a film 500 nm thick on a mirror, with no reflection at its front, absorbs 30.0 by direct transitions. With only the radiative loss of a perfect absorber with that gap, a film's efficiency would be 25.8%.", "In a magnet one shift for all transitions is crude, and those within an ion's own shell, which colour many such crystals, are missing. Local fields would lower the index and the absorption most for light polarised perpendicular to its layers. In our tests on four layered semiconductors, that index less the one within the layers was 0.2 to 0.6 too high, so a large birefringence may be half the real one, and a small one many times too small or of the wrong sign. With At, spin–orbit coupling could lower the edge by anything from almost nothing to about 1.2 eV, and no value from this spectrum is corrected for that. If p, d or f levels of At form a band edge, spin–orbit coupling mixes them, which can brighten a weak or forbidden transition, though not one that parity forbids."]}, "run_times": {"this_property": ["HSE06 single point with band energies (8 atoms, 25 k-points, bands at 5 k-points, spin-polarised): 93 s on 16 vCPUs (Intel Xeon).", "HSE06 single point (8 atoms, 25 k-points, spin-polarised): 28 s on 16 vCPUs (AMD EPYC).", "r²SCAN+rVV10 single point with independent-particle optics, 2 runs (8 atoms, 196 k-points, spin-polarised): 95 s (1 k-point for the optics, 25 empty bands) and 10 min (61 empty bands, k·p interpolation between the k-points) on 16 vCPUs (Intel Xeon).", "Together these used 3.7 vCPU-hours."]}}